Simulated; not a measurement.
{"formula": "LiGdF4", "space_group": "I4_1/a", "property": "an insulator's onset of absorption, refractive index and limiting solar efficiency", "method": {"name": "an absorption spectrum, starting from the crystal as relaxed in r²SCAN", "program": "dft", "settings": {"gap": "own", "wavelength": 589, "thickness": 500}, "run_in": "r²SCAN", "by_quantity": ["optical gap: r²SCAN with independent particles and r²SCAN's gap, where absorption reaches 1 per μm", "birefringence: r²SCAN with independent particles and r²SCAN's gap, at 589 nm; in size", "birefringence: r²SCAN with independent particles and r²SCAN's gap, at long wavelengths; in size", "electronic permittivity: r²SCAN with independent particles and r²SCAN's gap; a mean over directions", "refractive index: r²SCAN with independent particles and r²SCAN's gap, at 589 nm; a mean over directions", "refractive index: r²SCAN with independent particles and r²SCAN's gap, at long wavelengths; a mean over directions"], "in_general": "Direct transitions are summed as independent particles, usually on r²SCAN's bands, and all are moved by one shift, to the chosen method's least direct gap. Excitons, local fields, phonons and spin–orbit coupling are left out. Abbe numbers are typically a quarter too high, and absorption near the edge is often only half the measured. The DFT code gives the shifted dielectric function and the gap's transitions, from few k-points, since it interpolates by k·p theory. Our own scripts work out the absorption, indices, Kane energy and a film's limiting efficiency under NREL's ASTM G173 spectrum.", "caveats": ["In a magnet one shift for all transitions is crude, and those within an ion's own shell, which colour many such crystals, are missing. r²SCAN misplaces the f levels of Gd, so the transitions from or to them are unreliable."]}, "notes": ["In a magnet one shift for all transitions is crude, and those within an ion's own shell, which colour many such crystals, are missing. r²SCAN misplaces the f levels of Gd, so the transitions from or to them are unreliable."], "values": {"photon_energy_at_which_absorption_reaches_1_per_μm_in_eV": 6.61, "height_of_the_onset_of_absorption_above_the_band_gap_in_eV": 0.03, "Kane_energy_of_the_transition_across_the_least_direct_gap_in_eV": 0.01, "spread_of_the_onset_of_absorption_between_polarisations_in_eV": 0.02, "absorption_coefficient_at_589_nm_in_per_μm": 0, "limiting_solar_efficiency_of_a_film_500_nm_thick_in_%": 0, "refractive_index_at_589_nm": 1.57, "refractive_index_at_589_nm_if_that_lies_below_the_direct_gap": 1.57, "long-wave_refractive_index_by_independent_particles": 1.56, "electronic_permittivity_by_independent_particles": 2.43, "birefringence_at_589_nm": 0.019, "birefringence_at_589_nm_if_that_lies_below_the_direct_gap": 0.019, "long-wave_birefringence_by_independent_particles": 0.018, "Abbe_number": 70.7}, "structure": {"origin_choice": 2, "cell": {"a": 5.208, "c": 10.959}, "sites": [["Li", "4a", 0, 0.25, 0.125], ["Gd", "4b", 0, 0.25, 0.625], ["F", "16f", 0.1603, 0.0284, 0.7946]], "relaxed_in": "r²SCAN", "starting_structure": "a calculated one, made by putting other elements into a structure from the Materials Project or the Crystallography Open Database and relaxing it with the learned potential PET-OMat"}, "notes_on_the_results": {"notes": ["Optical spectrum by independent particles, in the DFT code with r²SCAN, without excitons, local fields, phonons or spin–orbit coupling. The least direct gap is the same as in r²SCAN, 6.58 eV. That is also its band gap.", "The transition across r²SCAN's least direct gap, at a point near k = (0.23, 0.29, 1), is forbidden or nearly so: its Kane energy 2|p|²/m is under 0.01 eV. No transition at that point up to 3.0 eV higher has a mean Kane energy of 1 eV.", "Averaged over polarisations, absorption reaches 1 per μm (10⁴ cm⁻¹) at 6.61 eV, which is 0.03 eV above the band gap of 6.58 eV, and 10 per μm at 8.53 eV. At 589 nm (2.10 eV) there is none.", "The polarisations' onsets lie close together: their spread, from where one reaches 1 per μm to where all do, is 0.02 eV.", "Up to 14 eV, the mean ε₂ has 5 peaks, of which the lowest in energy and the most prominent are 0.35 at 7.5 eV, 1.3 at 8.7 eV, 2.0 at 9.6 eV and 3.5 at 12.1 eV.", "With the ions held, the mean permittivity is 2.43 in the static limit, for a long-wave index of 1.56 and a birefringence of 0.018. At 589 nm the mean refractive index is 1.57 (1.56 across c and 1.58 along c), with a birefringence of 0.019. The mean index rises by 0.0081 from 656 to 486 nm, for an Abbe number of 70.7.", "So wide a gap takes little sunlight: a film 500 nm thick would have a limiting efficiency of 0.0%."]}, "run_times": {"this_calculation": ["r²SCAN single point with independent-particle optics, 2 runs (12 atoms, 245 k-points, spin-polarised): 51 s (1 k-point for the optics, 50 empty bands) and 3.4 min (63 empty bands) on 4 vCPUs (AMD EPYC)."]}}